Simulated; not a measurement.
{"formula": "TlCaAsCl6", "space_group": "P312", "property": "orbital make-up of the electronic states", "method": {"name": "r²SCAN+rVV10, with Löwdin's projections of the states", "program": "our DFT code", "known_error": "In our tests on 61 crystals, our DFT code and VASP agreed within 0.05 eV on a centre and 1 point on a share nine times in ten, but another choice of orbitals often changes a share by 10 to 60% of itself, and typically moves a centre by 0.1 eV, or by 0.3 for an early metal's d and 0.7 for a metal's p."}, "notes": ["Our DFT code projects the states on free atoms' orbitals, made orthogonal by Löwdin's method, and our own script averages over energy, so counts and shares are approximate.", "A shell's centre is the mean energy of the middle 80% of its filled states, over all its element's atoms, and its marks are the means around their 10% and 90% points. Its count includes its share of the bonds, so a formally empty shell has one too.", "Energies are from the valence-band top, and states are counted down to −17 eV. A shell may have gaps between its marks, so its centre is a mean and needn't be a level. Weight in a distant band can pull a mark far out, and the centre too.", "The shares of the highest filled and the lowest empty state are means over any states that are degenerate with them. Those within 0.3 eV can differ, since a flatter band nearby can outweigh that state.", "The rest of the states lies in shells that aren't named, such as most elements' outer s, or in no orbital, as between the atoms. Most metals' empty p shells aren't projected on, so their neighbours' counts and shares take in part of that weight.", "The empty d shell of Ca is projected on for the shares, and not for the counts.", "The d shell of Ca is wide enough to take in part of the neighbours' states, so its weight in the filled states can be too high.", "These states are calculated without spin–orbit coupling, which would split Tl 6p.", "The remaining notes are on the crystal's structure and ground state.", "Without spin–orbit coupling, the gap in r²SCAN+rVV10 of a halide of Tl or Pb is typically about 10% too narrow.", "With spin–orbit coupling a gap in r²SCAN+rVV10 is usually too narrow, so it needn't be nearer the real one than the gap without."], "structure": {"cell": {"a": 6.826, "c": 6.654}, "sites": [["Tl", "1a", 0, 0, 0], ["Ca", "1d", "1/3", "2/3", 0.5], ["As", "1f", "2/3", "1/3", 0.5], ["Cl", "6l", 0.3822, 0.0242, 0.7208]], "relaxed_in": "r²SCAN+rVV10", "starting_structure": "a calculated one from the Alexandria database"}, "values": {"filled_shells": {"Tl 6s": {"electrons_per_atom": 2.0, "centre_eV": -3.18, "lower_mark_eV": -5.0, "upper_mark_eV": -0.7}, "Tl 6p": {"electrons_per_atom": 0.7, "centre_eV": null, "lower_mark_eV": null, "upper_mark_eV": -1.9}, "As 4s": {"electrons_per_atom": 2.0, "centre_eV": -9.4, "lower_mark_eV": -15.3, "upper_mark_eV": -0.6}, "As 4p": {"electrons_per_atom": 2.2, "centre_eV": null, "lower_mark_eV": null, "upper_mark_eV": -3.8}, "Cl 3p": {"electrons_per_atom": 5.5, "centre_eV": -2.38, "lower_mark_eV": -4.3, "upper_mark_eV": -1.3}}, "shares_within_0.3_eV_of_the_valence_band_top_percent": {"Cl 3p": 64, "Tl 6s": 18, "As 4s": 13, "Ca 3d": 2, "As 4p": 1, "the rest": 1}, "shares_within_0.3_eV_of_the_conduction_band_bottom_percent": {"As 4p": 51, "Cl 3p": 22, "Tl 6p": 15, "Ca 3d": 2, "the rest": 11}, "shares_of_the_highest_filled_state_percent": {"Cl 3p": 64, "Tl 6s": 20, "As 4s": 13, "Ca 3d": 2, "the rest": 1}, "shares_of_the_lowest_empty_state_percent": {"As 4p": 50, "Cl 3p": 20, "Tl 6p": 18, "Ca 3d": 1, "the rest": 11}}, "ground_state": {"method": "r²SCAN+rVV10", "program": "our DFT code", "energy_above_hull_meV_per_atom": 73, "magnetic_order": "none"}, "notes_on_the_results": {"notes": ["Part of Tl 6p lies far down, among the s bands, which pull its lower mark down to −14.9 eV, and can pull its centre too, which comes out at −5.55 eV, so neither is given as a value.", "Part of As 4p lies far down, among the s bands, which pull its lower mark down to −14.8 eV, and can pull its centre too, which comes out at −5.58 eV, so neither is given as a value."]}, "run_times": {"this_property": ["Our DFT code, r²SCAN+rVV10 single point with density of states, 2 runs (9 atoms, 100 k-points, 900-point k-mesh for the density of states): 28 to 35 s each on 16 vCPUs (Intel Xeon).", "Of these, the runs added for the analysis of the shells (methods run: r²SCAN+rVV10) used 7.5 vCPU-minutes.", "Of these, the runs added for the analysis of the band edges (methods run: r²SCAN+rVV10) used 9.3 vCPU-minutes.", "A calculation may also rest on runs that weren't added for it."]}}